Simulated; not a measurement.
{"material": "amorphous SiO₂/largely crystalline HfO₂ with an oxide layer of 50% Al and 50% Bi", "family": "dipole layers between amorphous silica and largely crystalline hafnia", "design": {"dopant": "Bi", "codopant": "Al", "share": 50}, "added_cations_1e14_per_cm2": {"Al": 3.63, "Bi": 3.63}, "method": "Learned potentials made this structure. NEP89 quenched the two films, and PET-MAD relaxed them, and then, with every mass set to 25 u, melted the middle of the stack at 5000 K, held it at 3200 K for 4.5 ps, cooled it to 1400 K in 9 ps and then to 100 K, and relaxed it. r²SCAN at 500 eV (PAW, Γ point, dipole correction) then relaxed it for up to 12 steps, towards 0.12 eV/Å. Atoms tagged 0 stayed where the potentials put them, and those tagged 2 moved as one body. The undoped stacks' and crystalline oxides' values were calculated beforehand in the DFT code, with the same PAW files. A threshold shift is the vacuum step of a blank, which is the same stack with a layer of HfO₂, less this stack's.", "check_against_measurements": "This method missed its check: for six elements, differences between mean shifts were 0.32 V off, where 0.25 was allowed and predicting no change gives 0.44. That supports a large change's direction, and not its size. The other quantities are unchecked. Measured with Al alone, in other stacks: +40 mV for each 10¹⁴/cm² (Suarez-Segovia et al., IEEE Electron Device Letters), and +0.12 V for 0.56 nm of its oxide (Zheng et al., IEEE Transactions on Electron Devices, 2022). No measured shift was compared for Bi.", "limits": "There is no silicon channel, gate metal or fixed charge, and the layer was put at the interface by hand. The potentials have no explicit long-range electrostatics. PET-MAD's energies favour large dipoles more than r²SCAN's do, so it probably exaggerates differences between layers. The slab's free faces can set its gap. The melt's height is fixed by an assumed volume for each oxide, which the added thickness mostly repeats.", "note": "This is one small glass. Its step scatters from glass to glass by 0.6 to 1.2 V, depending on the layer, so only the mean of many is a prediction. A state's shares are as the DFT code divides it among the atoms, and another division would give other shares.", "zero_of_the_shifts": "The blank only adds HfO₂ to HfO₂, which should shift nothing, yet its vacuum step lies 0.26 ± 0.05 V from that of the stack with no layer, for an unknown cause. So the zero of these shifts is unsure by about that much, and those from the blank were mostly more negative than the measured ones.", "threshold_shift_of_all_cells_V": {"mean": -0.333, "standard_error": 0.073, "cells": 126, "mean_from_the_stack_with_no_layer": -0.07}, "r2SCAN": {"vacuum_step_hafnia_less_silica_eV": -1.928, "slab_gap_eV": 3.995, "highest_filled_state_shares": {"O": 0.83, "Si": 0.01, "Hf": 0.03, "Al": 0.01, "Bi": 0.12}, "lowest_empty_state_shares": {"O": 0.42, "Si": 0.01, "Hf": 0.24, "Al": 0.01, "Bi": 0.32}, "threshold_shift_V": 0.506, "largest_force_left_eV_per_angstrom": 0.105, "dopants": {"Al": {"effective_coordination_number": 3.92, "oxygen_bond_angstrom": 1.775, "share_of_its_oxygens_on_Si": 0.5, "share_of_its_oxygens_on_Hf": 0.62}, "Bi": {"effective_coordination_number": 4.16, "oxygen_bond_angstrom": 2.267, "share_of_its_oxygens_on_Si": 0.31, "share_of_its_oxygens_on_Hf": 0.77}}, "Si_O_Si_bridges": 41, "oxygens_on_one_Si": 14, "O_O_bonds": 0}, "structure_from_the_learned_potentials": {"cell_angstrom": [10.5, 10.5, 29.0], "elements": "O O Si O O O O O O Si Si O Si Si Si O O O Si O O O Si O O O Si Si O O Si O O O Si O Si O O Si O O O O O Si O Si O Si Si O O Si Si Si O O O O O Si O O O O Si Si O O O O Hf Hf O Hf O O Hf O Hf O O Hf Hf O Hf O Hf O O O O O O Hf O O O O O Hf O Hf O O Hf Hf O O Hf O O O O O O O O O Hf O O O O Hf O O Hf Hf Hf O O Hf O Hf Hf O O O O O Hf O O O Al Al Bi Al Bi O Bi Bi Al O O O O O O O O O", "tags": "10000100011111010100010000011110100100011101110110011100100100010010101011121212111122212122221111112211112121212221212212112212111122222222112211111111111111111111", "positions_angstrom": [[5.15, 4.181, 10.158], [2.27, 1.735, 8.416], [4.449, 5.534, 6.218], [8.019, 7.15, 5.225], [8.524, 3.012, 6.45], [0.169, 4.867, 10.557], [5.318, 6.712, 5.477], [0.569, 9.319, 8.665], [6.514, 10.289, 7.716], [2.806, 0.767, 9.614], [7.273, 8.332, 13.683], [5.825, 8.659, 9.774], [0.689, 1.27, 11.758], [9.978, 9.923, 13.848], [6.81, 8.898, 8.533], [0.762, 1.082, 17.281], [5.598, 1.404, 5.852], [8.336, 9.043, 9.149], [6.651, 0.181, 6.117], [6.735, 7.722, 7.423], [9.37, 0.597, 7.869], [1.34, 3.651, 15.274], [8.494, 4.187, 7.562], [1.124, 5.967, 8.341], [9.398, 8.479, 6.916], [2.342, 7.92, 7.194], [1.857, 1.486, 6.828], [9.71, 3.574, 10.213], [10.149, 0.256, 12.472], [1.273, 2.195, 12.974], [4.903, 4.511, 13.034], [7.057, 4.287, 8.263], [3.953, 3.432, 12.231], [2.818, 5.676, 6.124], [5.484, 4.293, 8.607], [1.782, 0.484, 10.854], [4.62, 2.615, 6.35], [8.17, 0.663, 5.681], [8.886, 5.684, 7.146], [4.83, 2.658, 15.341], [3.274, 9.513, 16.226], [4.944, 1.259, 14.465], [1.88, 10.378, 6.596], [4.527, 4.093, 14.602], [10.422, 2.225, 10.705], [1.58, 5.388, 9.822], [4.791, 5.529, 7.813], [3.832, 3.318, 10.617], [4.529, 5.967, 12.626], [1.972, 9.331, 7.829], [1.638, 6.504, 6.874], [8.336, 3.659, 11.081], [8.809, 8.85, 13.635], [7.806, 3.346, 12.615], [9.27, 1.555, 6.546], [6.573, 7.714, 5.803], [2.286, 6.524, 10.648], [0.367, 1.914, 6.269], [4.869, 4.063, 5.618], [4.012, 8.437, 11.744], [4.868, 2.918, 7.952], [9.285, 6.987, 6.264], [3.149, 9.836, 8.821], [5.123, 5.741, 17.783], [9.59, 3.572, 8.59], [6.321, 9.27, 5.331], [5.486, 8.921, 11.362], [9.541, 9.507, 8.172], [3.929, 1.739, 10.272], [3.066, 2.214, 6.03], [2.534, 4.039, 9.934], [0.346, 6.641, 5.872], [5.186, 9.903, 16.021], [8.49, 9.972, 19.568], [3.103, 4.079, 18.43], [3.19, 0.81, 22.238], [6.815, 0.726, 20.104], [8.44, 9.902, 21.759], [4.913, 4.776, 19.525], [6.689, 7.497, 23.772], [1.45, 1.19, 19.206], [8.979, 3.897, 13.633], [10.238, 0.673, 20.123], [6.831, 2.213, 17.927], [10.19, 6.058, 22.249], [3.186, 4.684, 23.722], [8.443, 3.393, 23.345], [0.766, 8.05, 16.831], [4.941, 8.645, 23.343], [7.243, 6.986, 14.548], [1.441, 7.174, 21.956], [4.938, 1.929, 21.952], [4.94, 7.176, 21.954], [3.188, 9.934, 23.706], [0.873, 9.159, 14.147], [5.086, 10.167, 19.584], [1.768, 9.633, 18.935], [5.478, 0.476, 17.693], [7.399, 1.832, 12.946], [6.839, 8.819, 19.423], [10.188, 7.496, 23.772], [3.19, 6.057, 22.249], [5.95, 8.304, 16.646], [6.412, 7.183, 18.256], [2.816, 6.636, 16.168], [8.444, 0.958, 17.969], [6.689, 6.06, 22.246], [2.592, 4.666, 16.606], [10.194, 2.244, 23.765], [5.738, 3.029, 19.292], [8.44, 8.648, 23.344], [6.497, 4.261, 12.907], [8.445, 4.652, 21.766], [1.444, 1.928, 21.947], [1.435, 9.9, 21.758], [6.483, 5.998, 20.037], [6.692, 9.94, 23.715], [3.476, 2.519, 16.244], [4.945, 9.901, 21.76], [10.195, 4.686, 23.723], [2.711, 8.202, 17.672], [3.19, 2.24, 23.772], [4.335, 8.458, 18.851], [0.791, 3.108, 19.425], [4.936, 4.65, 21.766], [4.939, 3.393, 23.347], [6.448, 9.689, 14.297], [6.69, 4.687, 23.717], [1.577, 5.018, 19.506], [10.065, 7.304, 18.266], [1.217, 7.383, 14.937], [3.278, 5.798, 20.256], [8.438, 7.177, 21.954], [10.192, 0.809, 22.239], [6.69, 2.246, 23.768], [1.44, 8.644, 23.343], [6.69, 0.811, 22.24], [3.192, 7.494, 23.775], [10.189, 9.938, 23.714], [8.441, 1.928, 21.952], [2.03, 6.567, 13.357], [10.079, 5.645, 19.92], [1.443, 3.392, 23.345], [1.44, 4.648, 21.764], [9.929, 8.402, 20.045], [9.737, 0.368, 15.177], [6.148, 0.673, 13.208], [1.158, 8.646, 20.287], [8.22, 5.428, 15.538], [3.208, 6.943, 12.063], [1.735, 1.49, 15.223], [1.543, 7.216, 19.211], [0.598, 4.444, 13.352], [9.114, 3.654, 19.72], [9.701, 0.208, 16.939], [6.654, 8.117, 12.217], [8.162, 3.738, 17.849], [6.21, 2.772, 16.135], [8.28, 6.62, 17.529], [10.212, 6.067, 14.866], [3.333, 0.832, 20.057], [5.637, 10.48, 11.742], [0.952, 5.292, 17.566], [9.272, 9.198, 17.787]]}, "structure_after_r2SCAN": {"cell_angstrom": [10.5, 10.5, 29.0], "elements": "O O Si O O O O O O Si Si O Si Si Si O O O Si O O O Si O O O Si Si O O Si O O O Si O Si O O Si O O O O O Si O Si O Si Si O O Si Si Si O O O O O Si O O O O Si Si O O O O Hf Hf O Hf O O Hf O Hf O O Hf Hf O Hf O Hf O O O O O O Hf O O O O O Hf O Hf O O Hf Hf O O Hf O O O O O O O O O Hf O O O O Hf O O Hf Hf Hf O O Hf O Hf Hf O O O O O Hf O O O Al Al Bi Al Bi O Bi Bi Al O O O O O O O O O", "tags": "10000100011111010100010000011110100100011101110110011100100100010010101011121212111122212122221111112211112121212221212212112212111122222222112211111111111111111111", "positions_angstrom": [[5.172, 4.175, 10.162], [2.27, 1.735, 8.416], [4.449, 5.534, 6.218], [8.019, 7.15, 5.225], [8.524, 3.012, 6.45], [0.226, 4.914, 10.552], [5.318, 6.712, 5.477], [0.569, 9.319, 8.665], [6.514, 10.289, 7.716], [2.829, 0.774, 9.601], [7.438, 8.416, 13.607], [5.812, 8.684, 9.763], [0.717, 1.313, 11.684], [10.156, 9.956, 13.728], [6.81, 8.898, 8.533], [1.087, 1.274, 17.07], [5.598, 1.404, 5.852], [8.334, 9.041, 9.148], [6.651, 0.181, 6.117], [6.735, 7.722, 7.423], [9.37, 0.597, 7.869], [1.603, 3.74, 15.137], [8.494, 4.187, 7.562], [1.124, 5.967, 8.341], [9.398, 8.479, 6.916], [2.342, 7.92, 7.194], [1.857, 1.486, 6.828], [9.758, 3.634, 10.191], [10.178, 0.274, 12.346], [1.302, 2.243, 12.892], [4.984, 4.581, 12.968], [7.057, 4.287, 8.263], [3.966, 3.498, 12.246], [2.818, 5.676, 6.124], [5.484, 4.293, 8.607], [1.802, 0.486, 10.824], [4.62, 2.615, 6.35], [8.17, 0.663, 5.681], [8.886, 5.684, 7.146], [5.069, 2.853, 15.302], [3.638, 9.762, 16.066], [5.26, 1.477, 14.405], [1.88, 10.378, 6.596], [4.61, 4.274, 14.577], [10.458, 2.272, 10.643], [1.628, 5.428, 9.811], [4.791, 5.529, 7.813], [3.846, 3.335, 10.625], [4.71, 6.021, 12.446], [1.972, 9.331, 7.829], [1.638, 6.504, 6.874], [8.402, 3.783, 11.061], [9.002, 8.848, 13.616], [7.933, 3.423, 12.588], [9.27, 1.555, 6.546], [6.573, 7.714, 5.803], [2.359, 6.574, 10.609], [0.367, 1.914, 6.269], [4.869, 4.063, 5.618], [4.106, 8.516, 11.796], [4.868, 2.918, 7.952], [9.285, 6.987, 6.264], [3.149, 9.836, 8.821], [5.64, 6.082, 17.614], [9.59, 3.572, 8.59], [6.321, 9.27, 5.331], [5.563, 9.007, 11.348], [9.541, 9.507, 8.172], [3.932, 1.758, 10.284], [3.066, 2.214, 6.03], [2.561, 4.065, 9.937], [0.346, 6.641, 5.872], [5.538, 10.17, 15.91], [8.896, 10.256, 19.411], [3.546, 4.452, 18.172], [3.622, 1.121, 22.052], [7.231, 1.052, 19.913], [8.872, 10.213, 21.573], [5.358, 5.116, 19.331], [7.12, 7.808, 23.586], [1.86, 1.43, 18.986], [9.074, 4.023, 13.607], [10.653, 0.976, 19.93], [7.2, 2.473, 17.814], [10.621, 6.368, 22.063], [3.618, 4.994, 23.537], [8.875, 3.704, 23.16], [1.149, 8.304, 16.668], [5.373, 8.956, 23.157], [7.339, 7.072, 14.47], [1.873, 7.485, 21.771], [5.37, 2.239, 21.766], [5.372, 7.487, 21.768], [3.619, 10.245, 23.52], [1.079, 9.207, 13.934], [5.488, 10.441, 19.42], [2.154, 9.899, 18.732], [5.856, 0.785, 17.548], [7.652, 1.872, 12.841], [7.222, 9.123, 19.33], [10.62, 7.807, 23.586], [3.622, 6.368, 22.063], [6.414, 8.647, 16.56], [6.898, 7.5, 18.117], [3.146, 6.835, 15.991], [8.813, 1.195, 17.797], [7.121, 6.371, 22.06], [2.872, 4.865, 16.371], [10.625, 2.554, 23.58], [6.162, 3.358, 19.164], [8.872, 8.958, 23.158], [6.549, 4.204, 12.909], [8.877, 4.963, 21.58], [1.876, 2.238, 21.761], [1.867, 10.21, 21.573], [6.931, 6.305, 19.888], [7.124, 10.25, 23.529], [3.73, 2.615, 16.203], [5.377, 10.211, 21.574], [10.626, 4.997, 23.538], [3.109, 8.416, 17.47], [3.622, 2.551, 23.586], [4.69, 8.77, 18.694], [1.236, 3.378, 19.183], [5.367, 4.961, 21.581], [5.371, 3.704, 23.162], [6.676, 9.832, 14.166], [7.122, 4.997, 23.531], [2.022, 5.291, 19.31], [10.47, 7.537, 18.115], [1.412, 7.479, 14.814], [3.711, 6.087, 20.07], [8.87, 7.487, 21.769], [10.624, 1.119, 22.053], [7.122, 2.557, 23.582], [1.872, 8.954, 23.158], [7.122, 1.122, 22.055], [3.624, 7.805, 23.589], [10.621, 10.248, 23.528], [8.873, 2.238, 21.767], [2.236, 6.514, 13.317], [10.506, 5.912, 19.742], [1.874, 3.703, 23.159], [1.872, 4.959, 21.578], [10.361, 8.677, 19.884], [10.002, 0.442, 15.03], [6.354, 0.786, 13.089], [1.587, 8.923, 20.097], [8.407, 5.549, 15.478], [3.339, 6.983, 11.986], [2.05, 1.585, 15.069], [1.963, 7.475, 19.036], [0.726, 4.509, 13.269], [9.559, 3.926, 19.522], [10.02, 0.393, 16.773], [6.797, 8.239, 12.144], [8.579, 3.972, 17.66], [6.445, 3.098, 16.074], [8.697, 6.841, 17.389], [10.405, 6.179, 14.789], [3.73, 1.114, 19.874], [5.707, 10.578, 11.687], [1.282, 5.56, 17.384], [9.612, 9.408, 17.647]]}, "run_times": ["melt and quench of 2 cells with the learned potential PET-MAD, 64 runs (164 atoms): 3,528 to 5,524 s each on 4 vCPUs (AMD EPYC).", "r²SCAN relaxation, 128 runs (164 atoms): 132 to 892 s each on 16 vCPUs (AMD EPYC, Intel Xeon).", "HSE06 single point, 4 runs (164 atoms): 434 to 742 s each on 16 vCPUs (AMD EPYC, Intel Xeon)."]}